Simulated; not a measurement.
{"formula": "ScSe", "space_group": "Cmcm", "property": "Bader charges", "method": {"name": "r²SCAN+rVV10, with Bader's analysis of the density", "program": "our DFT code", "known_error": "In our tests on over 100 crystals, our DFT code's and VASP's mean charges of an element differed by 0.01 e in the median, and by about 0.3 e at most, in perchlorates, where our DFT code's match a calculation with all the electrons."}, "notes": ["A Bader charge is not an oxidation state: in a salt it's usually smaller, and in an alloy it also counts how the atoms share the space.", "Our own script averages the atoms' charges, and gives any maximum of the density on a bond between two like atoms of a non-metal or metalloid to those atoms.", "Electrons between the atoms, as in an electride, count as an atom's unless the density has a maximum there."], "caution": "The crystal's structure or ground state is in some doubt; see the notes after the results.", "structure": {"cell": {"a": 3.702, "b": 13.07, "c": 3.707}, "sites": [["Sc", "4c", 0, 0.1692, 0.25], ["Se", "4c", 0, 0.3773, 0.25]], "relaxed_in": "r²SCAN+rVV10", "starting_structure": "a calculated one from the Alexandria database"}, "values": {"mean_charges_e": {"Sc": 1.53, "Se": -1.53}, "mean_basin_volumes_Å3": {"Sc": 12.3, "Se": 32.5}}, "ground_state": {"method": "r²SCAN+rVV10", "program": "our DFT code", "energy_above_hull_meV_per_atom": 140, "magnetic_order": "none"}, "notes_on_the_results": {"notes": ["The remaining notes are on the crystal's structure and ground state.", "The crystal lies 140 meV per atom above another structure of this formula, one built by analogy with a form of ScTe, in space group P6_3/mmc.", "Another structure of this formula, a measured one (COD 1537916) in space group Fm-3m, lies 107 meV per atom below the crystal."]}, "run_times": {"this_property": ["Our DFT code, r²SCAN+rVV10 single point with Bader charges (4 atoms, 2,250 k-points): 17 s on 16 vCPUs (Intel Xeon)."]}}